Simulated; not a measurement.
{"formula": "AcMg2Au", "space_group": "Cmcm", "property": "orbital make-up of the electronic states", "method": {"name": "r²SCAN, with Löwdin's projections of the states", "program": "our DFT code", "known_error": "In our tests on 61 crystals, our DFT code and VASP agreed within 0.05 eV on a centre and 1 point on a share nine times in ten, but another choice of orbitals often changes a share by 10 to 60% of itself, and typically moves a centre by 0.1 eV, or by 0.3 for an early metal's d and 0.7 for a metal's p."}, "notes": ["Our DFT code projects the states on free atoms' orbitals, made orthogonal by Löwdin's method, and our own script averages over energy, so counts and shares are approximate.", "A shell's centre is the mean energy of the middle 80% of its filled states, over all its element's atoms, and its marks are the means around their 10% and 90% points. Its count includes its share of the bonds, so a formally empty shell has one too.", "Energies are from the Fermi level, and states are counted down to −12 eV, or −17 for Ac 6d. A shell may have gaps between its marks, so its centre is a mean and needn't be a level. Weight in a distant band can pull a mark far out, and the centre too.", "Densities of states are of both spins, and are converged to about 5%, except beside narrow peaks and in dips. Those at the Fermi level are averaged over about 0.1 eV, so beside a steep edge they take in its tail.", "The rest of the states lies in shells that aren't named, such as most elements' outer s, or in no orbital, as between the atoms. Most metals' empty p shells aren't projected on, so their neighbours' counts and shares take in part of that weight.", "The d shell of Ac is wide enough to take in part of the neighbours' states, so its weight in the filled states and at the Fermi level can be too high.", "The f shell of Ac is empty in the free atom, so its count is mixed in from other states, and its weight in the filled states and at the Fermi level depends much on the projection.", "These states are calculated without spin–orbit coupling, which would split Au 5d."], "structure": {"cell": {"a": 4.6, "b": 11.074, "c": 8.258}, "sites": [["Ac", "4c", 0, 0.0557, 0.25], ["Mg", "8f", 0, 0.342, 0.0569], ["Au", "4c", 0, 0.7699, 0.25]], "relaxed_in": "r²SCAN", "starting_structure": "a calculated one from the Open Quantum Materials Database"}, "values": {"filled_shells": {"Ac 6d": {"electrons_per_atom": 2.9, "centre_eV": -1.99, "lower_mark_eV": -5.4, "upper_mark_eV": -0.3}, "Ac 5f": {"electrons_per_atom": 0.5, "centre_eV": -2.05, "lower_mark_eV": -5.3, "upper_mark_eV": -0.3}, "Au 5d": {"electrons_per_atom": 9.6, "centre_eV": -5.19, "lower_mark_eV": -5.5, "upper_mark_eV": -4.8}}, "states_at_the_fermi_level_per_eV_per_atom": 0.6, "mean_states_per_eV_per_atom_in_ranges_from_the_fermi_level": {"−1.5 to 0 eV": 0.5, "−0.3 to 0 eV": 0.53, "0 to 0.3 eV": 0.63, "0 to 1.5 eV": 0.63}, "shares_at_the_fermi_level_percent": {"Ac 6d": 52, "Ac 5f": 8, "Au 5d": 2, "the rest": 38}, "states_at_the_fermi_level_per_eV_per_atom_of_its_element": {"Ac 6d": 1.24, "Ac 5f": 0.19, "Au 5d": 0.044}}, "ground_state": {"method": "r²SCAN", "program": "our DFT code", "energy_above_hull_meV_per_atom": 0, "magnetic_order": "none"}, "notes_on_the_results": {"notes": ["Within 1.5 eV of the Fermi level the density of states, per eV and atom and averaged over about 0.1 eV, is highest (0.83) at +1.15 eV. Within 1.5 eV of the Fermi level it is lowest (0.31) at +0.80 eV."]}, "run_times": {"this_property": ["Our DFT code, r²SCAN single point with density of states (8 atoms, 405 k-points, 2,048-point k-mesh for the density of states): 21 s on 16 vCPUs (AMD EPYC)."]}}